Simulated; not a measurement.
{"formula": "Pt5GaP", "space_group": "P4/mmm", "property": "core-level shift in X-ray photoemission", "of": {"line": "P 2p", "reference": "CoP, in space group 62"}, "method": {"name": "r²SCAN without spin–orbit coupling, with a core electron lifted to the Fermi level on one atom in a supercell of 28 atoms, and the valence electrons relaxed (ΔSCF). Our own script subtracts the reference crystal's result", "program": "VASP 6.6.1", "known_error": "In our tests on 43 lines of metals it missed the measured shifts by 0.3 eV on average, and Pd's and Pt's in intermetallics were about 0.6 too high."}, "notes": ["A positive shift is a higher binding energy than the reference's. The initial-state part is from the level's depth in the ground state, and the screening part is positive where the hole is screened less well than in the reference. Satellites, vibrations and surfaces are left out.", "The level's depth is from the crystal's own cell, and the screening part from two runs of the supercell with the same settings, with the hole and without. There the hole's atom is a species of its own, and the others may have softer PAW files.", "The reference was calculated at its measured structure."], "values": {"binding_energy_from_the_fermi_level_eV": 130.71, "binding_energy_shift_eV": 1.21, "initial_state_part_eV": 0.94, "screening_part_eV": 0.27, "counted_from": "the Fermi level", "reference_counted_from": "the Fermi level"}, "structure": {"cell": {"a": 3.913, "c": 6.888}, "sites": [["Pt", "1a", 0, 0, 0], ["Pt", "4i", 0, 0.5, 0.2903], ["Ga", "1c", 0.5, 0.5, 0], ["P", "1b", 0, 0, 0.5]], "relaxed_in": "r²SCAN", "starting_structure": "a calculated one from the Materials Project"}, "ground_state": {"method": "r²SCAN", "program": "our DFT code", "energy_above_hull_meV_per_atom": 0, "magnetic_order": "none"}, "run_times": {"this_property": ["VASP, r²SCAN ground state with its core levels, 2 runs: 64 s (7 atoms, 810 k-points) and 2.0 min (8 atoms, 924 k-points) on 16 vCPUs (AMD EPYC).", "VASP, r²SCAN ΔSCF core-level binding energy from a ground state and a core-hole run, 2 runs: 2.3 min (28 atoms, 75 k-points) and 20 min (64 atoms, 3×3×3 k-mesh) on 16 vCPUs.", "Together these used 6.8 vCPU-hours.", "Its runs, timed or not, include those on its reference."]}}